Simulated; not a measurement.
{"formula": "Rb2Cr2O7", "space_group": "P-1", "property": "relaxed structure and formation energy", "method": {"name": "r²SCAN", "program": "dft", "known_error": "On oxides and halides in our tests, it missed measured formation enthalpies by 0.07 eV per atom and volumes by 1% on average. Its competing phases and elements may have used any of our builds. Put on one zero, their energies agreed within 0.13 meV per atom in nine of ten, but about one magnetic run in fifty ended in another state."}, "notes": ["The hull is built from a list of measured and predicted phases of these elements, in the same method. Most of those were relaxed by a learned potential and then loosely by DFT, which in a few left the potential's cell as it was.", "In our tests the cohesive energies of 22 transition metals missed by 0.4 eV per atom on average, and a compound carries its elements' errors in proportion.", "A label such as Rb1 counts that element's sites, in the structure's order.", "The formation energy is relative to bcc Rb, antiferromagnetic bcc Cr and O₂ molecules.", "In a chromate or an alkali metal's vanadate, the gap in r²SCAN can be too wide, as four were by 15 to 23% in our tests."], "caution": "Some of these results are doubtful; see the notes after them.", "structure": {"cell": {"a": 7.418, "b": 7.632, "c": 7.818, "alpha": 107.96, "beta": 92.58, "gamma": 109.47}, "sites": [["Rb", "2i", 0.117, 0.0006, 0.2512], ["Rb", "2i", 0.3088, 0.5932, 0.7376], ["Cr", "2i", 0.201, 0.512, 0.2395], ["Cr", "2i", 0.4194, 0.1368, 0.7837], ["O", "2i", 0.0287, 0.3325, 0.0902], ["O", "2i", 0.1113, 0.6549, 0.3745], ["O", "2i", 0.2675, 0.1684, 0.6528], ["O", "2i", 0.3123, 0.4256, 0.3547], ["O", "2i", 0.3242, 0.0952, 0.9548], ["O", "2i", 0.3687, 0.6451, 0.1279], ["O", "2i", 0.4806, 0.9564, 0.6746]], "relaxed_in": "r²SCAN", "before_relaxation": {"source": "a measured one from the Crystallography Open Database", "space_group": "P-1", "cell": {"a": 7.433, "b": 7.571, "c": 7.832, "alpha": 109.44, "beta": 90.81, "gamma": 108.89}, "sites": [["Rb", "2i", 0.1179, 0.0071, 0.2508], ["Rb", "2i", 0.3126, 0.5853, 0.7549], ["Cr", "2i", 0.2025, 0.5248, 0.2475], ["Cr", "2i", 0.415, 0.1176, 0.7731], ["O", "2i", 0.0426, 0.3411, 0.0909], ["O", "2i", 0.0978, 0.6627, 0.3803], ["O", "2i", 0.2643, 0.153, 0.6488], ["O", "2i", 0.3109, 0.4382, 0.3626], ["O", "2i", 0.3209, 0.0781, 0.9482], ["O", "2i", 0.3722, 0.6656, 0.1412], ["O", "2i", 0.4736, 0.93, 0.658]]}}, "values": {"formation_energy_eV_per_atom": -2.029, "energy_above_hull_meV_per_atom": 0, "cohesive_energy_eV_per_atom": 4.61, "band_gap_eV": 2.98, "gap_is_direct": false, "least_direct_gap_eV": 3.01, "density_g_per_cm3": 3.28, "volume_Å3_per_atom": 17.8, "magnetic_order": "none", "dimensions_of_bonding": 3, "is_polar": false, "nearest_neighbours_Å": {"Cr–O": 1.6, "Rb–O": 2.85}, "neighbours": {"Rb1 and Rb2": "9 O at 2.85 to 3.38 Å [more O from 3.64 Å]", "Cr1 and Cr2": "4 O at 1.60 to 1.78 Å [CrO₄ tetrahedron, uneven bonds]", "O1, O2 and O5": "1 Cr at 1.61 Å and 3 Rb at 2.91 to 3.38 Å", "O3 and O4": "1 Cr at 1.61 Å and 3 Rb at 2.87 to 3.01 Å", "O6": "2 Cr at 1.77 and 1.78 Å (131° apart) and 1 Rb at 2.95 Å", "O7": "1 Cr at 1.60 Å and 2 Rb at 2.85 and 2.90 Å"}, "shortest_distances_of_other_pairs_Å": {"Cr–Cr": 3.23, "Rb–Cr": 3.62}, "lowest_mixture_of_other_formulas": [{"formula": "Rb2Cr3O10", "space_group": "Pbca", "share_of_atoms": 0.682, "formation_energy_eV_per_atom": -1.935, "structure_is_from": "the Materials Project"}, {"formula": "Rb2CrO4", "space_group": "Pnma", "share_of_atoms": 0.318, "formation_energy_eV_per_atom": -2.148, "structure_is_from": "the Materials Project"}], "energy_above_that_mixture_meV_per_atom": -26}, "measured": ["Measured at an unlisted temperature: a = 7.433 Å, b = 7.571 Å, c = 7.832 Å, α = 109.44°, β = 90.81° and γ = 108.89° (Kolitsch, Zeitschrift für Kristallographie - New Crystal Structures 218, 401, 2003; COD 8100514). The relaxed volume is 0.5% larger. In the measured cell, the relaxed fractional coordinates put every atom within 0.19 Å of its measured place.", "Measured: density 3.125 g/cm³ (triclinic).", "Measured: volume 17.71 Å³/atom (293 K, diffraction)."], "notes_on_the_results": {"notes": ["DFT reaches this structure both by itself and after a learned potential has taken the relaxation's first steps. No distortion of lower symmetry was looked for, except any that an order of spins or orbitals brings, so the crystal may be unstable against one.", "Through its 4 O, each Cr shares a corner with 1 Cr (Cr–O–Cr 131°). That count leaves out Rb.", "Another structure of this formula, a measured one (COD 1527737) in space group C2/c, lies 4 meV per atom below the crystal, which counts as a tie, and has nearly the same volume.", "No moments survive from a start with parallel spins.", "The band gap is indirect, from the zone-boundary point k = (0, 0, 0.5) to a point near k = (0.31, 0.21, −0.05). The least direct gap lies at a point near k = (0.2, 0.27, −0.41). Here k is in the reciprocal axes of the conventional cell."]}, "run_times": {"relaxation_and_ground_state": ["The learned potential PET-OMat, first guess at the structure, which DFT may not use (22 atoms): 19 s on 4 vCPUs (AMD EPYC).", "r²SCAN single point, 3 runs (22 atoms): from 12 s (3×3×3 k-mesh, spin-polarised) to 18 s (100 k-points) on 16 vCPUs (AMD EPYC), summing to 44 s.", "r²SCAN relaxation, 4 runs (22 atoms): from 7 s (3×3×3 k-mesh, 2 steps) to 29 s (3×3×3 k-mesh, 10 steps) on 16 vCPUs (AMD EPYC), summing to 61 s.", "r²SCAN single point with band energies, 3 runs (22 atoms, 3×3×3 k-mesh): from 7 s (bands at 30 k-points) to 26 s (bands at 60 k-points) on 16 vCPUs (AMD EPYC), summing to 48 s.", "Together these used 42 vCPU-minutes."]}}